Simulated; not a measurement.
{"series": "on amorphous InGaZnO₄ with 6.9 OH per nm²: first TaL₅ binds at O–H and loses L as HL; and in this step H₂O replaces the grafted group's L with OH, releasing HL", "what_changes": "the ligand L", "about": "These values are gathered from the members' own records, and the series may have further members that aren't given here. A pair of members is compared in the methods that have both. The methods disagree on it if two put it in opposite orders, each by more than any stated margin, and it's otherwise too close to tell if one is within that margin. Signs are counted likewise. A percentage is null where the mean size is within the margin. Agreement between methods doesn't show that they're right.", "quantities": [{"quantity": "the adsorption energy, in eV", "methods_and_checks": ["Plane-wave PAW DFT on slabs in the DFT code, with no zero-point terms. A learned potential proposed the structures, r²SCAN+rVV10 converged them, and any other method is a single point on those. This sort of step missed our check against measurements. Against 4 measured apparent activation energies, of silanes with silica's OH and of water with Al–CH₃, with zero-point terms added, r²SCAN+rVV10 was off by 0.27 eV on average (31% of their mean size), and too low in 2. On the same structures the error was 0.26 eV (30%) in HSE06-D3(BJ), 0.28 eV (33%) in rev-vdW-DF2, 0.48 eV (56%) in RPBE. Of 5 differences over 0.3 eV between those cases, r²SCAN+rVV10 had the right sign in 3, and was off by 0.45 eV (55%) on average. One reference was measured in supercritical CO₂, and one is our slope through two measured rates. No barrier of a metal precursor, or on a nitride, was checked. As a rough test of energies, one molecule's ligand exchanges in r²SCAN+rVV10 released this share of a whole cycle's measured heat, which includes the film's condensation: 72% for Al₂O₃. RPBE has no dispersion term, so can put a state that dispersion binds, as it does a large adsorbed molecule, far too high. The methods' agreement is therefore also counted without it."], "members": [{"member": "Cl", "note": "Its own record lists a doubt. In its adsorbed state a bond of the surface's own has already changed. It lies at whichever site of one amorphous patch its own search chose, so a difference from another member can be that of their sites.", "r²SCAN+rVV10": -1.21, "HSE06-D3(BJ)": -1.08, "rev-vdW-DF2": -0.95, "RPBE": 0.02, "ωB97M-V": -1.14}, {"member": "NMe₂", "note": "Its own record lists a doubt. In its adsorbed state a bond of the surface's own has already changed. It lies at whichever site of one amorphous patch its own search chose, so a difference from another member can be that of their sites.", "r²SCAN+rVV10": -0.91, "HSE06-D3(BJ)": -0.87, "rev-vdW-DF2": -0.76, "RPBE": -0.22}], "agreement": {"margin": 0.03, "all methods but RPBE": {"on_each_member's_sign": {"agree": 2, "disagree": 0}, "on_each_pair's_order": {"agree": 1, "disagree": 0}}, "all methods": {"on_each_member's_sign": {"agree": 1, "disagree": 0, "too_close_to_tell": 1}, "on_each_pair's_order": {"agree": 0, "disagree": 1}}, "HSE06-D3(BJ) against r²SCAN+rVV10": {"on_each_member's_sign": {"agree": 2, "disagree": 0}, "on_each_pair's_order": {"agree": 1, "disagree": 0}, "mean_difference": 0.085, "mean_absolute_difference_as_percent_of_the_mean_size": 8.0, "mean_absolute_difference_in_changes_between_members_as_percent_of_their_mean_size": 30.0}, "rev-vdW-DF2 against r²SCAN+rVV10": {"on_each_member's_sign": {"agree": 2, "disagree": 0}, "on_each_pair's_order": {"agree": 1, "disagree": 0}, "mean_difference": 0.205, "mean_absolute_difference_as_percent_of_the_mean_size": 19.3, "mean_absolute_difference_in_changes_between_members_as_percent_of_their_mean_size": 36.7}, "RPBE against r²SCAN+rVV10": {"on_each_member's_sign": {"agree": 1, "disagree": 0, "too_close_to_tell": 1}, "on_each_pair's_order": {"agree": 0, "disagree": 1}, "mean_difference": 0.96, "mean_absolute_difference_as_percent_of_the_mean_size": 90.6, "mean_absolute_difference_in_changes_between_members_as_percent_of_their_mean_size": 180.0}}}, {"quantity": "the reaction energy, in eV", "methods_and_checks": ["Plane-wave PAW DFT on slabs in the DFT code, with no zero-point terms. A learned potential proposed the structures, r²SCAN+rVV10 converged them, and any other method is a single point on those. This sort of step missed our check against measurements. Against 4 measured apparent activation energies, of silanes with silica's OH and of water with Al–CH₃, with zero-point terms added, r²SCAN+rVV10 was off by 0.27 eV on average (31% of their mean size), and too low in 2. On the same structures the error was 0.26 eV (30%) in HSE06-D3(BJ), 0.28 eV (33%) in rev-vdW-DF2, 0.48 eV (56%) in RPBE. Of 5 differences over 0.3 eV between those cases, r²SCAN+rVV10 had the right sign in 3, and was off by 0.45 eV (55%) on average. One reference was measured in supercritical CO₂, and one is our slope through two measured rates. No barrier of a metal precursor, or on a nitride, was checked. As a rough test of energies, one molecule's ligand exchanges in r²SCAN+rVV10 released this share of a whole cycle's measured heat, which includes the film's condensation: 72% for Al₂O₃. RPBE has no dispersion term, so can put a state that dispersion binds, as it does a large adsorbed molecule, far too high. The methods' agreement is therefore also counted without it."], "members": [{"member": "Cl", "note": "Its own record lists a doubt. It lies at whichever site of one amorphous patch its own search chose, so a difference from another member can be that of their sites.", "r²SCAN+rVV10": 0.11, "HSE06-D3(BJ)": 0.19, "rev-vdW-DF2": 0.12, "RPBE": 0.13, "ωB97M-V": 0.07}, {"member": "NMe₂", "note": "Its own record lists a doubt. It lies at whichever site of one amorphous patch its own search chose, so a difference from another member can be that of their sites.", "r²SCAN+rVV10": -0.68, "HSE06-D3(BJ)": -0.67, "rev-vdW-DF2": -0.65, "RPBE": -1.19}], "agreement": {"margin": 0.03, "all methods but RPBE": {"on_each_member's_sign": {"agree": 2, "disagree": 0}, "on_each_pair's_order": {"agree": 1, "disagree": 0}}, "all methods": {"on_each_member's_sign": {"agree": 2, "disagree": 0}, "on_each_pair's_order": {"agree": 1, "disagree": 0}}, "HSE06-D3(BJ) against r²SCAN+rVV10": {"on_each_member's_sign": {"agree": 2, "disagree": 0}, "on_each_pair's_order": {"agree": 1, "disagree": 0}, "mean_difference": 0.045, "mean_absolute_difference_as_percent_of_the_mean_size": 11.4, "mean_absolute_difference_in_changes_between_members_as_percent_of_their_mean_size": 8.9}, "rev-vdW-DF2 against r²SCAN+rVV10": {"on_each_member's_sign": {"agree": 2, "disagree": 0}, "on_each_pair's_order": {"agree": 1, "disagree": 0}, "mean_difference": 0.02, "mean_absolute_difference_as_percent_of_the_mean_size": 5.1, "mean_absolute_difference_in_changes_between_members_as_percent_of_their_mean_size": 2.5}, "RPBE against r²SCAN+rVV10": {"on_each_member's_sign": {"agree": 2, "disagree": 0}, "on_each_pair's_order": {"agree": 1, "disagree": 0}, "mean_difference": -0.245, "mean_absolute_difference_as_percent_of_the_mean_size": 67.1, "mean_absolute_difference_in_changes_between_members_as_percent_of_their_mean_size": 67.1}}}]}